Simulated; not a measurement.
{"property": "hyperfine couplings of a paramagnetic defect, as ESR and ENDOR would see them", "host": "monoclinic ZrO₂", "formula": "ZrO2", "defect": "Al on a site of Zr next to N on a site of O", "symbol": "Al_Zr–N_O", "charge": 1, "spin_S": "1/2", "lies_on": "site 2 of O's 2 kinds (3 Zr at a mean 2.09 Å in the crystal)", "method": "Every coupling is calculated by DFT, and not measured, in the plane-wave PAW program VASP 6.6.1 (a patched build), with the tensors as in Szász, Hornos, Marsman and Gali (Phys. Rev. B 88, 075202). Each is under its method's name: the screened hybrid HSE06; DD-PBE0, an unscreened hybrid with a share of 1/ε∞ = 0.206 of exact exchange (with ε∞ from r²SCAN in our DFT code); the meta-GGA r²SCAN; or the GGA PBEsol. With less exact exchange a trapped carrier tends to spread further. The cell has 144 sites, on r²SCAN's lattice from our DFT code, with the Γ point alone, a cutoff of 400 eV and the PAW files Al_GW, N, O and Zr_sv_GW. The starting structure and the spin came from an earlier search over sites, shapes and spins, in r²SCAN and HSE06 in our DFT code. HSE06 relaxed it at that spin, aiming at forces under 0.05 eV/Å. Each method was then made self-consistent at that one structure and spin, from HSE06's orbitals. The contact term includes VASP's perturbative term for the core's polarisation at N and O, which VASP finds with a GGA's potential in every method. It leaves out the frozen core's polarisation at Al and Zr. The calculation is scalar-relativistic, with no spin–orbit coupling, and so has no g shift and no orbital term. It has no vibrations either. Nuclear spins, moments and abundances are from EasySpin's table, after Stone (IAEA INDC(NDS)-0658 and 0650).", "lab_check": "For nuclei other than transition-metal guests' own, the method passed its check against 73 measured couplings of 45 centres: HSE06's median error in a coupling's size was 7%, with 65 within 30%. DD-PBE0's was 7%, r²SCAN's 10% and PBEsol's 19%. HSE06's median error in 16 measured quadrupole couplings' sizes was 8%, and 58 of 71 centres had the point group of their source's model. Signs weren't checked, and many of the measured values were read from abstracts or from others' tables. Another 8 measured centres have no finished calculation.", "known_error": "In tests in HSE06 on a few centres, the largest coupling of the atom with the most spin changed by up to 7% in a cell twice as large (5 centres, in SiC, AlN, Si₃N₄ and HfO₂), by up to 3% with a higher cutoff and finer grids (9 centres), and by under 1% when relaxed further (10). In the first two of those tests, weaker couplings changed by up to 11% and 6%. All of those were at the Γ point. For five more centres in smaller cells of InGaZnO₄, In₂O₃ and ZnO, three of them at a mean-value point, the higher cutoff and finer grids changed none by over 4%. In narrower gaps the spin reaches further, and the errors are larger: for Se⁺ in Si, in PBEsol, 512 sites on a mesh changed the nearest Si's coupling by about 20%, and a weaker one by over a factor of two. Each PAW file was tested on a few small radicals or free ions, against all-electron X2C in PySCF in the same functional, with the coupling's operator by our own code. Each isotope below has VASP's error in a for the worst test with s-like spin, and for the worst with pure p or d spin, whose a comes from polarisation alone, where there was such a test. Those errors are percentages of the all-electron HSE06 value, and a positive one lies on the side away from zero. With p or d spin, much of r²SCAN's and PBEsol's difference from HSE06 in a is this error in the core's treatment, so b and the atoms' spins compare the functionals more fairly. The field gradients weren't tested in that way. Quadrupole couplings of B, Zn, Ga, Ge and In may be somewhat off. Searching 61 defects again, with three times the random moves, found a lower state at 7 of their 183 stable charges (4%).", "definitions": "Couplings are for H = S·A·I, with the state's whole spin S, and include the sign of the isotope's magnetic moment. The isotropic part a is the contact term. The axial part b is half of the dipolar principal value of largest size, so an axial tensor has a + 2b along its axis and a − b across it. At g = 2, 28.0 MHz splits a line by 1 mT. Vzz is the electric field gradient's principal value of largest size, and η is |Vxx − Vyy|/|Vzz|. In the methods other than HSE06, b and Vzz are from the principal values whose axes lie nearest to HSE06's. An atom's spin is the net spin, in electrons, of all the space that is nearer to it than to any other atom, so a vacancy's is shared among its neighbours. The parts by angular momentum are those within its PAW sphere, which misses much of a diffuse orbital and can take in some of a neighbour's. Places are in Å from the defect's middle. They and the axes are in the Cartesian frame of the primitive cell below. A small v is a vacancy.", "notes": ["In the search this charge was never the lowest, at any Fermi level in the gap, so it would be seen only out of equilibrium, as after light or irradiation.", "The quadrupole coupling of Al may be somewhat too small, through its PAW file.", "A small a of Zr is rough, and wasn't used in finding the point group. The couplings were calculated with VASP's fine grid doubled. "], "structure_in_HSE06": {"in_words": "One Al lies 0.53 Å from a 7-fold site of Zr, with 4 O at 1.79 to 2.08 Å and 1 N at 1.93 Å. One N lies between the sites, with 1 O at 1.39 Å, 1 Al at 1.93 Å and 1 Zr at 2.24 Å. A 3-fold site of O is empty, 2.48 Å from the Al and 1.15 Å from the N. Those two atoms are 1.93 Å apart.", "atoms_as_element_x_y_z_spin": ["Al 0.42 1.13 -0.77 0.00", "N 0.30 -0.32 0.50 0.79", "O 1.46 -0.42 1.25 0.13", "O -1.21 1.87 -0.77 0.00", "O 1.53 2.26 -1.69 0.00", "O -0.25 0.09 -2.21 0.01", "O 1.17 2.16 0.88 0.01", "Zr 0.00 -1.57 2.34 -0.01", "Zr -2.62 -1.99 -0.05 0.00", "O 2.14 -0.42 -1.46 0.02", "O -1.70 -2.54 1.77 0.00", "O -1.23 -3.28 -0.78 0.00", "O -1.18 -0.02 2.92 0.02", "O 1.12 -3.02 0.96 0.01", "O -3.09 -0.44 -1.41 0.00", "Zr 2.72 -1.92 -0.10 0.00", "O -3.52 -0.37 1.19 0.00"]}, "spin_on_all_atoms_by_element": {"HSE06": {"Al": 0.0, "N": 0.79, "O": 0.21, "Zr": 0.0}, "DD-PBE0": {"Al": 0.0, "N": 0.78, "O": 0.21, "Zr": 0.0}, "r²SCAN": {"Al": 0.0, "N": 0.78, "O": 0.22, "Zr": 0.0}, "PBEsol": {"Al": 0.0, "N": 0.72, "O": 0.27, "Zr": 0.01}}, "isotopes": {"¹⁴N": {"I": "1", "γ/2π_MHz/T": 3.078, "Q_barn": 0.02044, "natural_abundance_percent": 99.632, "tests_on_radicals": {"with s-like spin": {"all_electron_a_in_HSE06_MHz": 127, "VASP's_error_percent": {"HSE06": 2, "r²SCAN": 13, "PBEsol": 5}}, "with pure p spin": {"all_electron_a_in_HSE06_MHz": 26.2, "VASP's_error_percent": {"HSE06": 6, "r²SCAN": 67, "PBEsol": 22}}, "VASP's_error_in_b_in_HSE06_percent": 3}}, "²⁷Al": {"I": "5/2", "γ/2π_MHz/T": 11.103, "Q_barn": 0.1466, "natural_abundance_percent": 100.0, "tests_on_radicals": {"with s-like spin": {"all_electron_a_in_HSE06_MHz": 640, "VASP's_error_percent": {"HSE06": -1, "r²SCAN": -5, "PBEsol": 0}}, "with pure p spin": {"all_electron_a_in_HSE06_MHz": -118, "VASP's_error_percent": {"HSE06": 4, "r²SCAN": 11, "PBEsol": -4}}, "VASP's_error_in_b_in_HSE06_percent": 0}}, "¹⁷O": {"I": "5/2", "γ/2π_MHz/T": -5.774, "Q_barn": -0.0256, "natural_abundance_percent": 0.038, "tests_on_radicals": {"with s-like spin": {"all_electron_a_in_HSE06_MHz": -275, "VASP's_error_percent": {"HSE06": 3, "r²SCAN": 15, "PBEsol": 6}}, "with pure p spin": {"all_electron_a_in_HSE06_MHz": -58.8, "VASP's_error_percent": {"HSE06": 5, "r²SCAN": 69, "PBEsol": 19}}, "VASP's_error_in_b_in_HSE06_percent": 2}}, "⁹¹Zr": {"I": "5/2", "γ/2π_MHz/T": -3.975, "Q_barn": -0.176, "natural_abundance_percent": 11.22, "tests_on_radicals": {"with pure d spin": {"all_electron_a_in_HSE06_MHz": 241, "VASP's_error_percent": {"HSE06": 16, "r²SCAN": 58}}, "with s-like spin": {"all_electron_a_in_HSE06_MHz": -255, "VASP's_error_percent": {"HSE06": -12, "r²SCAN": -9, "PBEsol": -10}}, "VASP's_error_in_b_in_HSE06_percent": 0}}}, "about_the_shells": "No symmetry was imposed on the runs. The approximate point group has those of the crystal's operations that keep the nearby atoms within 0.07 Å (0.2 Å in a flexible network, if its bonds match), and the main spins and their couplings within 15%, in HSE06 or on a mesh if one was run. Spins and tensors are averaged over it, since the supercell and its k-point often have less symmetry than the defect. Where they split like nuclei by more than that, the group found is too low. A shell is the nuclei of one element that lie about as far from the defect's middle and whose principal values match within about 5% of the largest, by symmetry or by chance. Its values are their mean, and its place, neighbours and axis are those of one of them. Only the defect's own atoms, those with the most spin and the most strongly coupled are given, and none that lies nearly as close to the defect's image in the next cell. The values are for one frozen structure, whose spin can be gathered on fewer atoms than ESR finds. A real centre that hops or tunnels between like distortions shows their average, and one on another of the host's sites may differ.", "approximate_point_group": "C1", "shells": [{"nucleus": "¹⁴N", "count": 1, "role": "the defect's own and the one with the most spin in HSE06", "place_Å": "0.30 -0.32 0.50", "neighbours": "1 O at 1.39 Å, 1 Al at 1.93 Å and 1 Zr at 2.24 Å", "spin_on_each_atom": {"HSE06": 0.793, "DD-PBE0": 0.784, "r²SCAN": 0.778, "PBEsol": 0.722}, "spin_in_its_sphere_in_HSE06": {"s": 0.021, "p": 0.535}, "isotropic_a_MHz": {"HSE06": 32.0, "DD-PBE0": 29.7, "r²SCAN": 56.9, "PBEsol": 20.6}, "core's_part_of_a_in_HSE06_MHz": -41.5, "axial_b_MHz": {"HSE06": 41.3, "DD-PBE0": 40.9, "r²SCAN": 41.6, "PBEsol": 37.1}, "principal_values_in_HSE06_MHz": [115, -10.6, -7.91], "axis_of_b_in_HSE06": "-0.34 0.68 0.65", "quadrupole_coupling_eQVzz/h_MHz": {"HSE06": -6.5, "DD-PBE0": -6.45, "r²SCAN": -6.5, "PBEsol": -5.94}, "η_in_HSE06": 0.64}, {"nucleus": "²⁷Al", "count": 1, "role": "the defect's own", "place_Å": "0.42 1.13 -0.77", "from_the_nearest_atom_with_the_most_spin_Å": 1.93, "neighbours": "4 O at 1.79 to 2.08 Å and 1 N at 1.93 Å", "spin_on_each_atom": {"HSE06": -0.002, "DD-PBE0": -0.002, "r²SCAN": -0.004, "PBEsol": -0.001}, "spin_in_its_sphere_in_HSE06": {"s": -0.003, "p": -0.004, "d": 0.001}, "isotropic_a_MHz": {"HSE06": -28.5, "DD-PBE0": -27.8, "r²SCAN": -30.2, "PBEsol": -25.9}, "axial_b_MHz": {"HSE06": 0.74, "DD-PBE0": 0.76, "r²SCAN": 0.61, "PBEsol": 0.79}, "principal_values_in_HSE06_MHz": [-29.6, -29.0, -27.1], "axis_of_b_in_HSE06": "-0.31 -0.43 0.85", "quadrupole_coupling_eQVzz/h_MHz": {"HSE06": -7.13, "DD-PBE0": -7.11, "r²SCAN": -6.96, "PBEsol": -6.96}, "η_in_HSE06": 0.62}, {"nucleus": "¹⁷O", "count": 1, "place_Å": "1.46 -0.42 1.25", "from_the_nearest_atom_with_the_most_spin_Å": 1.39, "neighbours": "1 N at 1.39 Å and 3 Zr at 2.16 to 2.37 Å", "spin_on_each_atom": {"HSE06": 0.132, "DD-PBE0": 0.135, "r²SCAN": 0.134, "PBEsol": 0.147}, "spin_in_its_sphere_in_HSE06": {"s": 0.002, "p": 0.099}, "isotropic_a_MHz": {"HSE06": -13.3, "DD-PBE0": -12.0, "r²SCAN": -24.1, "PBEsol": -5.07}, "core's_part_of_a_in_HSE06_MHz": 18.5, "axial_b_MHz": {"HSE06": -24.8, "DD-PBE0": -25.0, "r²SCAN": -24.1, "PBEsol": -25.6}, "principal_values_in_HSE06_MHz": [-62.9, 13.7, 9.41], "axis_of_b_in_HSE06": "-0.36 0.66 0.66", "quadrupole_coupling_eQVzz/h_MHz": {"HSE06": -10.7, "DD-PBE0": -10.6, "r²SCAN": -10.8, "PBEsol": -9.9}, "η_in_HSE06": 0.42}, {"nucleus": "¹⁷O", "count": 1, "place_Å": "2.14 -0.42 -1.46", "from_the_nearest_atom_with_the_most_spin_Å": 2.7, "neighbours": "3 Zr at 2.11 to 2.23 Å and 1 Al at 2.41 Å", "spin_on_each_atom": {"HSE06": 0.021, "DD-PBE0": 0.022, "r²SCAN": 0.024, "PBEsol": 0.03}, "spin_in_its_sphere_in_HSE06": {"s": 0.001, "p": 0.018}, "isotropic_a_MHz": {"HSE06": -6.7, "DD-PBE0": -6.54, "r²SCAN": -8.02, "PBEsol": -5.96}, "core's_part_of_a_in_HSE06_MHz": 2.9, "axial_b_MHz": {"HSE06": -3.82, "DD-PBE0": -3.93, "r²SCAN": -4.41, "PBEsol": -4.87}, "principal_values_in_HSE06_MHz": [-14.3, -2.99, -2.76], "axis_of_b_in_HSE06": "0.80 0.11 -0.59", "quadrupole_coupling_eQVzz/h_MHz": {"HSE06": -0.49, "DD-PBE0": -0.45, "r²SCAN": -0.32, "PBEsol": -0.26}, "η_in_HSE06": 0.81}, {"nucleus": "⁹¹Zr", "count": 1, "place_Å": "2.28 1.22 2.61", "from_the_nearest_atom_with_the_most_spin_Å": 3.28, "neighbours": "7 O at 2.01 to 2.36 Å", "spin_on_each_atom": {"HSE06": 0.009, "DD-PBE0": 0.009, "r²SCAN": 0.01, "PBEsol": 0.012}, "spin_in_its_sphere_in_HSE06": {"s": 0.001, "p": 0.001, "d": 0.005}, "isotropic_a_MHz": {"HSE06": -9.24, "DD-PBE0": -9.09, "r²SCAN": -8.72, "PBEsol": -9.57}, "axial_b_MHz": {"HSE06": -1.95, "DD-PBE0": -2.0, "r²SCAN": -1.94, "PBEsol": -2.35}, "principal_values_in_HSE06_MHz": [-13.1, -7.51, -7.07], "axis_of_b_in_HSE06": "0.47 0.67 0.57", "quadrupole_coupling_eQVzz/h_MHz": {"HSE06": 34.8, "DD-PBE0": 34.7, "r²SCAN": 34.0, "PBEsol": 34.1}, "η_in_HSE06": 0.53}, {"nucleus": "¹⁷O", "count": 1, "place_Å": "-1.18 -0.02 2.92", "from_the_nearest_atom_with_the_most_spin_Å": 2.84, "neighbours": "3 Zr at 2.03 to 2.19 Å", "spin_on_each_atom": {"HSE06": 0.018, "DD-PBE0": 0.018, "r²SCAN": 0.02, "PBEsol": 0.024}, "spin_in_its_sphere_in_HSE06": {"s": 0.001, "p": 0.014}, "isotropic_a_MHz": {"HSE06": -6.27, "DD-PBE0": -6.15, "r²SCAN": -7.66, "PBEsol": -5.84}, "core's_part_of_a_in_HSE06_MHz": 2.36, "axial_b_MHz": {"HSE06": -3.11, "DD-PBE0": -3.19, "r²SCAN": -3.6, "PBEsol": -3.89}, "principal_values_in_HSE06_MHz": [-12.5, -3.22, -3.11], "axis_of_b_in_HSE06": "-0.42 -0.20 0.88", "quadrupole_coupling_eQVzz/h_MHz": {"HSE06": 0.81, "DD-PBE0": 0.76, "r²SCAN": 0.62, "PBEsol": 0.55}, "η_in_HSE06": 0.71}, {"nucleus": "⁹¹Zr", "count": 1, "place_Å": "0.00 -1.57 2.34", "from_the_nearest_atom_with_the_most_spin_Å": 2.24, "neighbours": "6 O at 2.03 to 2.30 Å and 1 N at 2.24 Å", "spin_on_each_atom": {"HSE06": -0.012, "DD-PBE0": -0.011, "r²SCAN": -0.013, "PBEsol": -0.01}, "spin_in_its_sphere_in_HSE06": {"s": -0.002, "p": -0.001, "d": -0.009}, "isotropic_a_MHz": {"HSE06": 7.87, "DD-PBE0": 7.49, "r²SCAN": 8.53, "PBEsol": 7.45}, "axial_b_MHz": {"HSE06": 0.62, "DD-PBE0": 0.59, "r²SCAN": 0.63, "PBEsol": 0.56}, "principal_values_in_HSE06_MHz": [9.1, 7.46, 7.05], "axis_of_b_in_HSE06": "0.54 -0.11 0.84", "quadrupole_coupling_eQVzz/h_MHz": {"HSE06": -50.7, "DD-PBE0": -50.5, "r²SCAN": -49.4, "PBEsol": -49.4}, "η_in_HSE06": 0.34}, {"nucleus": "⁹¹Zr", "count": 1, "place_Å": "2.72 -1.92 -0.10", "from_the_nearest_atom_with_the_most_spin_Å": 2.97, "neighbours": "7 O at 2.01 to 2.37 Å", "spin_on_each_atom": {"HSE06": 0.005, "DD-PBE0": 0.005, "r²SCAN": 0.005, "PBEsol": 0.008}, "spin_in_its_sphere_in_HSE06": {"s": 0.001, "p": 0.001, "d": 0.002}, "isotropic_a_MHz": {"HSE06": -4.53, "DD-PBE0": -4.78, "r²SCAN": -4.71, "PBEsol": -6.48}, "axial_b_MHz": {"HSE06": -1.7, "DD-PBE0": -1.78, "r²SCAN": -1.82, "PBEsol": -2.33}, "principal_values_in_HSE06_MHz": [-7.92, -2.9, -2.76], "axis_of_b_in_HSE06": "-0.20 0.71 0.68", "quadrupole_coupling_eQVzz/h_MHz": {"HSE06": -39.0, "DD-PBE0": -39.0, "r²SCAN": -38.3, "PBEsol": -38.9}, "η_in_HSE06": 0.3}], "agreement_between_methods": {"about": "Each is against HSE06. The overlap is 1 − Σ|s − s′|/Σ(|s| + |s′|) over all atoms, and is 1 where their spins are the same. The counts and the mean are over the shells above that have a principal value of 5 MHz or more in HSE06, and the mean is of the changes' sizes, in the principal value whose axis lies nearest to that of HSE06's largest. DD-PBE0 has nearly HSE06's share of exact exchange in this host, so their agreement is little test.", "DD-PBE0": {"overlap_of_the_atoms'_spins": 0.99, "shells_with_the_same_sign_of_a": "8 of 8", "same_strongest_shell": true, "mean_change_in_the_largest_principal_value_percent": 2}, "r²SCAN": {"overlap_of_the_atoms'_spins": 0.98, "shells_with_the_same_sign_of_a": "8 of 8", "same_strongest_shell": true, "mean_change_in_the_largest_principal_value_percent": 12}, "PBEsol": {"overlap_of_the_atoms'_spins": 0.93, "shells_with_the_same_sign_of_a": "8 of 8", "same_strongest_shell": true, "mean_change_in_the_largest_principal_value_percent": 14}}, "host_crystal": {"space_group": "P2_1/c", "primitive_cell_Å": ["5.1534 0.0000 -0.0098", "0.0000 5.2249 0.0000", "-0.8617 0.0000 5.2606"], "supercell_matrix": [[-1, -2, -1], [1, -2, 1], [-2, 1, 1]], "nearest_image_Å": 12.5}, "run_times": ["a rough start in PBEsol or PBEsol+U, an HSE06 relaxation, and the couplings in HSE06 and then in the three other methods, in VASP (144 atoms): 27,073 s on 16 vCPUs (AMD EPYC)."]}